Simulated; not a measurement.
{"film": "amorphous In–La oxide (In:La = 5:1)", "defect": "one added H", "series": "Added H atoms in amorphous In–La oxide (In:La = 5:1), from site to site", "method": "Plane-wave PAW DFT in our DFT code, at the one k-point (¼, ¼, ¼) and at the film's own fixed lattice. r²SCAN found the structures, with the middle of a smooth cutoff at 330 eV in the searches and then at 540 eV. HSE06, DD-PBE0 and HISS are single points at those structures, at 510 eV. DD-PBE0 has 1/ε∞ = 0.245 of exact exchange, by the film's calculated ε∞, and HISS is a double range-separated hybrid. An even number of electrons was relaxed without spin, and then tested for a lower magnetic state in r²SCAN, but in the hybrids only at saddles with a narrow gap. \"HSE06, relaxed\" is no single point, but has each structure converged again in HSE06. At each charge DFT relaxed starting structures about the site, and for a full shell that stayed there a learned potential proposed more. The lowest form at the site was taken, which needn't be the lowest in the cell. Where hops were searched, it then settled, step by step, into any lower minimum that it reaches with its electrons kept, either over less than 0.2 eV or, if that minimum is no hop away, by a way no higher than its lowest hop. Values are for the settled form unless they say otherwise. H was searched throughout one sphere, of radius 3.5 Å about an O, so its forms lie at different places. At +1 it's a hydroxyl. At −1 it was searched as H⁻ on metal, and separately as a hydroxyl beside two electrons that metals trap within 4.2 Å of the H, and a level takes the lower of those in each method unless it says otherwise. That second search mostly began by drawing two metals together as the O between them made way, or by making room for a lone pair on any Sn, Sb or Ge. It had no learned potential, hops or settling, so how fast its form arises is unknown, and charge 0 wasn't started from it. A formation energy has the Fermi level at the conduction edge, counts O from ½O₂ and H from ½H₂ at rest, and has Kumagai and Oba's correction for a charge's images. A level (q/q′) is the Fermi level at which those charges tie. Levels are counted from the same method's conduction edge in the perfect cell, with its atoms at rest, so a negative one is in the gap and a positive one in the band. That edge is at Γ, from a 2×2×2 mesh. Electrons that spread over more than a quarter of the atoms are the band's, and give no value. Atoms' shares and charges, lengths and harmonic wavenumbers are r²SCAN's. A free energy adds the ideal gas and three modes for each atom that comes or goes, and no other change in the film's vibrations or edges. To see whether the glass itself had relaxed, each full shell's form was undone, with any missing O put back in the best of up to 25 holes. A form one hop away wasn't, and may include such a gain. It's the end of one of the lowest few hops, and others may end lower. A metal counts as bonded to O and to H within 2.65 and 2.45 Å for In and 3.2 and 2.9 Å for La. A bond to O is broken or made if it passes that by 0.15 Å on both sides. Coordinates are in Å from the O, the vacant site, the H or the middle of two H.", "film's_making": "The film is modelled by 6 cubic and periodic cells of 150 atoms, with no surface and no hydrogen of their own. They're fully oxidised (In at +3, La at +3), so no cation dopes them, and they have no carriers. A learned potential cooled each from a melt, at 30 K/ps from 1,900 to 700 K, at no pressure. Its cations began mixed at random, and cells so small can't show whether they would separate. r²SCAN relaxed the cells to zero pressure, though a cube keeps a shear stress, mostly of 1 to 2 GPa, and aged them: it put a vacancy (neutral, and +2) or a proton at each O, or a hydride beside each metal atom, relaxed, undid that and relaxed again, and kept forms that were over 0.04 eV lower with no O–O or metal–metal bond. A wider search can still find lower ones. A sputtered or ALD film isn't made so, and its structure may differ.", "known_errors": "A random sample of defects was repeated, across some tens of amorphous oxides of In or Sn with various other cations. At the same structures, 34 r²SCAN levels differed in VASP by 0.03 eV, and 70 formation energies by 0.05 (root mean squares; 2 and 4% of the gap). From each method's conduction edge, 136 levels lay on average 0.53 eV higher in r²SCAN than in the RPA with G₀W₀'s edge, and 0.38 higher in HSE06 (20 and 14% of G₀W₀'s gap). DD-PBE0's and HISS's differed from the RPA's by 2 and 4% of it (root mean squares), though their gaps are 19 and 23% wider. None of those was a one-electron level, or that of a hydroxyl's own search. At 16 sites in ten oxides with other cations than In, Ga and Zn, about 50% more starts were added to r²SCAN's search for a hydroxyl at −1. Fourteen kept their energy within 0.05 eV. One came out 0.09 eV higher, and one 0.74 lower, which lowers its level by about a third of r²SCAN's gap. The following tests are of the same methods in amorphous In–Ga–Zn oxides. At 34 sites r²SCAN's search was repeated with twice the effort and another seed. Of their 60 forms, 49 kept their energy within 0.05 eV. Seven came out lower, by up to 0.4 eV (about 30% of r²SCAN's gap), and four higher, by up to 0.75. Forms in five compositions were relaxed again in cells eight times as large, in r²SCAN at the lower cutoff and with no new search. Some bare vacancies then gave their electrons to the band, and fell by 0.4 to 1.5 eV (30% of r²SCAN's gap or more), so the small cell can hold forms that a film wouldn't. They were all three neutral ones whose filled level lay within 0.3 eV of the conduction edge, three of 13 from there to 0.7, and seven of nine at +1 within 0.6, but none of 13 deeper forms. With electrons kept at the defect, 39 levels moved by 0.05 eV (root mean square; 4% of that gap), and 81 formation energies by 0.06, but 20 others, in which more than five atoms move over 0.5 Å, by 0.18 (15%). Those tests were made before the hydroxyl was searched at −1. With about twice the starts its energy stayed within 0.05 eV at 17 of 24 sites, fell at six, by up to 0.3 eV (about 25% of r²SCAN's gap), and rose at one, by 0.4. A site then also starts from the whole cell's other minima, which lowered about one in eight, by a median of 0.3 eV and up to 1.2. Others may be missed by as much. In cells eight times as large, 20 forms with two electrons trapped beside one H were relaxed again too. Five of the nine whose filled level lay over r²SCAN's conduction edge or within 0.3 eV of it gave them to the band, but none of 11 deeper ones. With their electrons kept, their levels moved by 0.05 eV (root mean square; 3% of r²SCAN's gap). With the hydroxyl, 13 r²SCAN levels differed in VASP by 0.02 eV (2% of the gap), and 11 lay on average 0.57 eV over the RPA's, HSE06's 0.36 over, DD-PBE0's 0.04 under and HISS's 0.06 over (19, 12, 1 and 2% of G₀W₀'s gap). The correction for images puts its whole charge at the H, which by a model of two point charges lowers its level by about 0.02 eV.", "lab_check": "Nothing that this method gives for defects in this film has been checked against measurements. Against six measured amorphous oxides with Sn or Mg, HSE06's gaps were on average 31% too narrow, and HISS's and DD-PBE0's 12 and 15% off (root mean squares). What follows is of the same method in oxides of In, Ga and Zn alone. We found no measured thermodynamic level or formation energy of this defect in an amorphous film, so those and their trends with composition are unchecked. r²SCAN and HSE06 make H a shallow donor in crystalline ZnO, In₂O₃ and β-Ga₂O₃, as H or muonium is observed to be, while DD-PBE0 and HISS put its (+1/−1) level 0.3 eV under β-Ga₂O₃'s conduction edge. In dense amorphous InGaZnO₄ each method makes the lowest H⁺ stabler than the lowest H⁻ up to the conduction edge, in all eight cells, and in HSE06 no neutral atom was stable at any of 58 sites, as measured carriers and muons imply. A hydroxyl beside two trapped electrons, which was searched after that check, is stabler than the cell's lowest H⁺ at the edge in one of them in DD-PBE0 and HISS, and in none in r²SCAN or HSE06. With no bar set, H⁻'s filled level there (at the 50 or so sites where it stood out from the valence band) was on average 27% shallower in HSE06 than a measured state that grows with H but may be OH's, and 3 to 6% deeper in HISS and DD-PBE0. Five of hydrogen's harmonic wavenumbers in crystalline ZnO and In₂O₃ were 5.3% from measured ones in r²SCAN (root mean square, with the stretches' anharmonicity taken out), which just misses our bar of 5%. HSE06's gap of amorphous InGaZnO₄ is 21% under measured ones, and DD-PBE0's and HISS's are 8 to 9% over.", "cell": {"atoms": "In50 La10 O90", "side_Å": 12.82, "film's_density_g/cm³": 6.82}, "site": "cell 4, site 104, an O that was chosen at random, apart from its cell's others", "cell's_gap_eV": {"r²SCAN": 1.71, "HSE06": 2.6, "DD-PBE0": 3.26, "HISS": 3.45, "HSE06, relaxed": 2.65}, "calculated_static_permittivity_in_the_correction": 17.0, "charges": [{"charge": "+1", "starting_structures": "55, of which 14 went to another place or bonding", "hydrogen_is": "a hydroxyl", "hydrogen": [{"nearest_O_Å": 1.006, "next_O_Å": 1.67, "between_those_O_Å": 2.67, "nearest_O's_metals": "In at 2.18 Å (6 O), In at 2.24 Å (5 O), La at 2.68 Å (7 O)", "Bader_charge_e": 0.62}], "from_the_chosen_site_Å": 3.25, "film's_change": {"furthest_move": "In by 0.97 Å", "move_over_0.5_Å": "2 In and 4 O", "bonds_broken": "5 In–O and 1 La–O", "bonds_made": "3 In–O"}, "atoms_within_3.5_Å_xyz": "H 0.00 0.00 0.00; O 0.56 0.80 0.24; O -0.81 -1.40 -0.42; In 2.45 -0.33 0.65; In -0.60 1.70 1.86; O -1.64 -0.14 2.19; In -1.25 -0.83 -2.33; In -1.88 -2.00 1.27; O 2.21 -2.05 -0.66; La 0.56 2.89 -1.45; O 1.94 -1.81 2.02; In 0.36 -3.23 -0.89; O -0.58 0.82 -3.29; O 0.57 -2.03 -2.78", "H's_wavenumbers_cm⁻¹": [2934, 1167, 1043], "formation_energy_eV": {"r²SCAN": -0.67, "HSE06": -0.53, "DD-PBE0": -0.24, "HISS": -0.16}, "of_which_the_images'_correction_in_r²SCAN_eV": 0.06}, {"charge": "0", "searched_without": "any start from the hydroxyl beside trapped electrons, which with one electron may be a form too, and the lowest", "starting_structures": "2, of which 2 gave electrons to the conduction band", "no_form": "r²SCAN found none here, and the hybrids weren't tried."}, {"charge": "−1", "searched_as": "H⁻ on metal", "starting_structures": "45, of which 14 went to another place or bonding and 6 gave electrons to the conduction band", "hydrogen_is": "H on metal", "hydrogen": [{"nearest_O_Å": 2.567, "its_metals": "In at 1.80 Å (4 O), In at 2.17 Å (5 O)", "Bader_charge_e": -0.41}], "from_the_chosen_site_Å": 2.8, "film's_change": {"furthest_move": "O by 1.51 Å", "move_over_0.5_Å": "3 O and 1 In", "bonds_broken": "4 In–O", "bonds_made": "3 In–O and 1 La–O"}, "atoms_within_3.5_Å_xyz": "H 0.00 0.00 0.00; In -0.04 1.45 -1.07; In 0.32 -2.02 0.75; O 0.51 0.97 2.32; O 2.36 -1.33 0.53; O 0.62 -2.29 -1.47; O 1.98 0.93 -1.77; O -1.80 -2.03 0.88; O -2.88 0.69 0.24; O -1.26 0.77 -2.62; In 2.35 -1.14 -1.71; O -0.98 3.08 -0.10; In 2.52 0.46 1.99", "H's_wavenumbers_cm⁻¹": [1492, 673, 600], "highest_filled_Kohn–Sham_level_with_over_8%_on_H,_where_near_or_over_the_valence_edge_eV": {"r²SCAN": -1.36, "HSE06": -2.19, "DD-PBE0": -2.84, "HISS": -2.98, "HSE06, relaxed": -2.29}, "formation_energy_eV": {"r²SCAN": 1.4, "HSE06": 1.34, "DD-PBE0": 1.04, "HISS": 1.07, "HSE06, relaxed": 1.25}, "of_which_the_images'_correction_in_r²SCAN_eV": 0.05, "to_add_for_a_free_energy_eV": {"for its H, against 0.05 bar of H₂": {"100 °C": 0.28}}}, {"charge": "−1", "searched_as": "a hydroxyl beside two trapped electrons", "starting_structures": "86, of which 9 trapped their charge elsewhere in the film, 40 gave electrons to the conduction band and 9 went to another place or bonding", "hydrogen_is": "a hydroxyl", "hydrogen": [{"nearest_O_Å": 0.993, "next_O_Å": 1.6, "between_those_O_Å": 2.56, "nearest_O's_metals": "In at 2.13 Å (5 O), In at 2.43 Å (5 O), La at 2.50 Å (6 O)", "Bader_charge_e": 0.6}], "trapped_electrons": {"of_the_highest_filled_level": "In with 4 O has 23% (and gains 0.64 e), In with 5 O has 13% (and gains 0.31 e)", "closest_of_those_metals": "In–In at 2.70 Å, against 3.04 in the perfect film"}, "from_the_chosen_site_Å": 2.91, "film's_change": {"furthest_move": "O by 0.88 Å", "move_over_0.5_Å": "2 O", "bonds_broken": "2 In–O and 1 La–O"}, "atoms_within_3.5_Å_xyz": "H 0.00 0.00 0.00; O -0.35 -0.31 -0.87; O 1.00 0.22 1.24; In 1.63 1.80 0.14; O -0.45 2.61 0.06; In -2.13 0.70 -1.49; La -1.14 -2.43 0.19; O 2.71 0.10 -0.95; O 1.41 -2.46 -0.56; In 1.52 -1.07 -2.23; In 2.50 -1.28 0.89; O -3.01 -0.65 -0.09; In 0.36 -0.21 3.15; O -0.76 1.91 -2.78; O 1.17 -2.05 2.56", "H's_wavenumbers_cm⁻¹": [3098, 1110, 908], "trapped_electrons'_Kohn–Sham_level_eV": {"r²SCAN": -0.1, "HSE06": -0.55, "DD-PBE0": -1.17, "HISS": -0.94, "HSE06, relaxed": -0.77}, "formation_energy_eV": {"r²SCAN": 0.69, "HSE06": 0.36, "DD-PBE0": 0.08, "HISS": 0.08, "HSE06, relaxed": 0.3}, "of_which_the_images'_correction_in_r²SCAN_eV": 0.07, "to_add_for_a_free_energy_eV": {"for its H, against 0.05 bar of H₂": {"100 °C": 0.43}}, "relaxed_at_+1,_in_r²SCAN_at_the_lower_cutoff": {"over_the_form_given_at_+1_eV": 0.54, "film's_furthest_atom_from_its_first_place_Å": 0.55}}], "level_(+1/−1)_from_the_conduction_edge_eV": {"r²SCAN": 0.68, "HSE06": 0.45, "DD-PBE0": 0.16, "HISS": 0.12}, "that_level_with_each_form_at_−1_eV": {"searched as H⁻ on metal": {"r²SCAN": 1.04, "HSE06": 0.94, "DD-PBE0": 0.64, "HISS": 0.61}, "searched as a hydroxyl beside two trapped electrons": {"r²SCAN": 0.68, "HSE06": 0.45, "DD-PBE0": 0.16, "HISS": 0.12}}, "stable_charge_at_the_conduction_edge,_before_any_hop": {"r²SCAN": "+1", "HSE06": "+1", "DD-PBE0": "+1", "HISS": "+1"}, "those_methods_agree_on_it": true, "notes": ["At charge +1, relaxing in HSE06 led to another structure, with a move of 0.5 Å, so that has no value.", "At charge +1, the film doesn't go back once the defect is undone, but in r²SCAN stays 0.14 eV over where it began.", "In the second form at −1, in r²SCAN, the highest filled level lies over the conduction edge or within 0.3 eV of it, so in a larger cell the band may take its electrons."], "note_on_the_runs": "A run of rough relaxations has up to four, with the time of all and the steps of the longest.", "run_times": ["rough r²SCAN relaxations of a search, in our DFT code, 57 runs (150 to 151 atoms): 67 to 2,916 s each on 4 vCPUs (AMD EPYC, AMD EPYC 9755, Intel Xeon).", "relaxations with a learned potential, and not DFT, 2 runs (151 atoms): 5 to 7 s each on one shared H100.", "r²SCAN relaxation and single point, in our DFT code, 6 runs (150 to 151 atoms): 181 to 515 s each on 8 vCPUs (AMD EPYC, AMD EPYC 9755, Intel Xeon, Intel Xeon 6975P-C).", "single points in HSE06, DD-PBE0, HISS, with the search for lower states, in our DFT code, 3 runs (151 atoms): 38 to 62 s each on one H100.", "HSE06 relaxation and single point, in our DFT code, 3 runs (151 atoms): 22 to 24 s each on one H100.", "r²SCAN force constants by finite differences, in our DFT code, 3 runs (151 atoms): 422 to 512 s each on 8 vCPUs (AMD EPYC 9755, Intel Xeon, Intel Xeon 6975P-C).", "the molecule H₂ in each method, in our DFT code (2 atoms): 108 s on 8 vCPUs (AMD EPYC 9755).", "single points in HSE06, DD-PBE0, HISS, with the search for lower states, in our DFT code (150 atoms): 690 s on 16 vCPUs (AMD EPYC).", "HSE06 relaxation and single point, in our DFT code (150 atoms): 410 s on 16 vCPUs (AMD EPYC).", "single points in r²SCAN, HSE06, DD-PBE0, HISS, with the search for lower states, in our DFT code (150 atoms): 2,549 s on 32 vCPUs (AMD EPYC).", "single points in HSE06, with the search for lower states, in our DFT code (150 atoms): 34 s on one H100."]}